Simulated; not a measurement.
{"material": "A free film of monoclinic (P2₁/c) HfO2 with (111) faces, 2 layers of cations thick, at its crystal's own lattice, with 4 × (H2O taken up) on each face of the cell", "series": ["A free film of monoclinic (P2₁/c) HfO2 with (111) faces, 2 layers of cations thick, at its crystal's own lattice, with both faces ended alike. What changes is the ending.", "A free film of monoclinic (P2₁/c) HfO2 with (111) faces, at its crystal's own lattice, with 4 × (H2O taken up) on each face of the cell. What changes is the thickness.", "A free film of HfO2 with faces that come from the fluorite cube's {111}, 2 layers of cations thick, at its crystal's own lattice, with 4 × (H2O taken up) on each face of the cell. What changes is the phase and its face.", "A free film of a compound in the phase monoclinic (P2₁/c) with (111) faces, 2 layers of cations thick, at its crystal's own lattice, with 4 × (H2O taken up) on each face of the cell. What changes is the compound."], "method": "Plane-wave PAW DFT in VASP 6.6.1, with static nuclei and a 600 eV cutoff, on a neutral periodic film of Hf8O24H16 with 14 Å of vacuum and a dipole correction. It was cut from the crystal's r²SCAN+rVV10 structure (indexed on a cell of 5.087, 5.183 and 5.249 Å at 90.0°, 99.3° and 90.0°), with a face of 7.262 × 7.377 Å at 114.9°. Energies are on a 1×2 k-mesh that is shifted off Γ. Levels are on a 2×2 one with Γ, which can miss a band's edge, and so are HSE06's energies, as differences from r²SCAN+rVV10's. One-shot HSE06 is HSE06's energy and levels on r²SCAN+rVV10's orbitals, without self-consistency. There is no vibrational energy, substrate or electrode. The learned potential PET-MAD, with an electrostatic term of ours, relaxed 723 arrangements of a face on 1 cut of the crystal, with the inside held, and then 48 whole films. It also relaxed 2 starts made from the forms that like films take at another thickness or strain, in a smaller cell or in a like compound. With steps from PET-MAD, r²SCAN+rVV10 relaxed 3 structures, and this is the lowest that keeps the phase. The others ended +0.00 and +0.06 eV from it. No larger cell was searched, and no other phase unless this film or a like one fell into it. Every atom was free, with no symmetry. The other functionals' values are single points on that structure and on its crystal's. By our own marks, a film keeps its phase if at most a twentieth of its middle layers' bonds break, as few are new, and as vectors they lie within 0.42 Å of the crystal's on average. A bond that moves by over 1.2 Å counts as broken.", "known_errors": ["r²SCAN+rVV10's adsorption energies of water, with no vibrations, against 10 heats measured on oxides' powders: 39% off on average (our mark is 25%), and 10 are too large in size; the changes between them are 59% off (mark 50%), and 26 of 33 go the right way. This missed our marks.", "r²SCAN+rVV10's adsorption energies of water and ammonia, with no vibrations, against 6 from thermal desorption off single faces of TiO2 and MgO: 24% off on average (our mark is 25%), and 5 are too large in size; the changes between them are 40% off (mark 50%), and 6 of 6 go the right way. This met our marks.", "r²SCAN+rVV10's surface energies with water, against 7 measured on powders: 62% off on average (our mark is 25%), and 0 are too large in size; the changes between them are 92% off (mark 50%), and 13 of 17 go the right way. This missed our marks.", "The crystals' ionisation energies in HSE06, one-shot or self-consistent, against 9 from photoemission on oxides and GaN: 7% off on average (our mark is 10%), and 3 are too large in size; the changes between them are 71% off (mark 50%), and 24 of 27 go the right way. This missed our marks.", "A search with twice the effort, from another seed, found a lower form, by over 0.02 J/m², in 3 of 34 films with an ending or moved ions that keep their phase. The largest gain was 0.09 J/m², or 8% of their mean surface energy.", "The records give the forms so found, but a film with no such start may have missed as much.", "With hydrogen on the faces, the levels depend on which of several nearly tied arrangements is lowest. In 33 of our first 94 watered films with several forms, those within 0.1 eV of each other differed by over 0.5 eV in the vacuum's step, and by up to 1.9 eV, or 30% of an ionisation energy.", "In PBEsol, Quantum ESPRESSO's energies for each area differ from VASP's by 1.1% on average, in 82 of our bare films.", "On average over the 348 of our bare HfO2 films that had both, one-shot HSE06 differs from self-consistent HSE06 by 0.3% in the energy for each area, +0.05 eV (+0.6%) in the ionisation energy and +0.13 eV (+2.5%) in the gap.", "Another code, our DFT code, with its own PAW files, puts the polar, antipolar and tetragonal crystals' r²SCAN+rVV10 energies over the monoclinic's within 2.1 meV per cation of VASP's, and within 3.5%."], "thickness_at_the_crystal's_density_nm": 0.56, "r²SCAN+rVV10_phase": "Of the 28 bonds that its middle has as cut, it has broken 0, and it has made 0 new. As vectors they lie 0.15 Å from the crystal's. The coordination there is 6.6. So it keeps its phase.", "energies": {"about": "The film's energy over that of its crystal and the gases, for the area of its two faces, so it's their mean. The cell takes up 8 H2O, as free molecules at 0 K.", "surface_energy_J_per_m2": {"r²SCAN+rVV10": -0.166, "r²SCAN": -0.192, "PBEsol": -0.246, "LDA": -0.542, "one-shot HSE06": -0.067, "HSE06": -0.074}, "the_compound's_usual_phase": "monoclinic (P2₁/c)", "the_film's_energy_over_that_phase's_crystal_and_the_gases_meV_per_cation": {"r²SCAN+rVV10": -125.7, "r²SCAN": -145.6, "PBEsol": -186.6, "LDA": -411.3, "one-shot HSE06": -50.6, "HSE06": -55.8}, "coverage": "8.23 × (H2O taken up) per nm²", "energy_of_the_change_from_the_bare_film_eV": {"for": "each (H2O taken up)", "r²SCAN+rVV10": -1.401, "r²SCAN": -1.25, "PBEsol": -1.226, "LDA": -1.636, "one-shot HSE06": -1.055, "HSE06": -1.057, "methods_agree_on_the_sign": "yes"}}, "r²SCAN+rVV10_stress": {"about": "The film's stress beyond its crystal's, as the mean of its two faces. It's positive where a face would shrink, and x is along the cell's first axis.", "surface_stress_N_per_m": {"xx": 1.24, "yy": -0.45, "xy": -0.27}}, "levels_eV": {"the_top's_vacuum_over_the_bottom's": {"r²SCAN+rVV10": -0.01, "r²SCAN": -0.01, "PBEsol": -0.01, "LDA": -0.01, "HSE06": -0.01}, "about_the_edges": "Against the vacuum beside each face. The film's own edges are its last filled and first empty levels, wherever in the film they lie. The crystal's edges are those of the bulk, placed by the mean potential at the middle layers' cations, so they leave out surface states and confinement.", "the_film's_own_edges": {"r²SCAN+rVV10": {"top": {"ionisation_energy": 6.48, "electron_affinity": 1.4}, "bottom": {"ionisation_energy": 6.49, "electron_affinity": 1.41}, "gap": 5.08}, "one-shot HSE06": {"top": {"ionisation_energy": 7.23, "electron_affinity": 0.9}, "bottom": {"ionisation_energy": 7.24, "electron_affinity": 0.91}, "gap": 6.33}, "HSE06": {"top": {"ionisation_energy": 7.21, "electron_affinity": 1.07}, "bottom": {"ionisation_energy": 7.22, "electron_affinity": 1.08}, "gap": 6.14}}, "the_crystal's_edges": {"r²SCAN+rVV10": {"top": {"ionisation_energy": 6.39, "electron_affinity": 1.84}, "bottom": {"ionisation_energy": 6.4, "electron_affinity": 1.85}, "gap": 4.56}, "one-shot HSE06": {"top": {"ionisation_energy": 7.13, "electron_affinity": 1.37}, "bottom": {"ionisation_energy": 7.14, "electron_affinity": 1.39}, "gap": 5.75}, "HSE06": {"top": {"ionisation_energy": 7.11, "electron_affinity": 1.46}, "bottom": {"ionisation_energy": 7.13, "electron_affinity": 1.47}, "gap": 5.65}}, "change_in_the_crystal's_ionisation_energy_from_the_bare_film_as_the_faces'_mean": {"r²SCAN+rVV10": -0.94, "one-shot HSE06": -0.95, "HSE06": -0.93, "methods_agree_on_the_sign": "yes"}}, "r²SCAN+rVV10_structure": {"about": "Coordinations are Hoppe's effective ones, with their weighted bond lengths. An anion's charge is Bader's, with its hydrogens'. A face's anions are those down to 1.2 Å under its outer layer of cations.", "space_group_within_0.05_A": "P1", "its_cut_leaves_two_like_faces": true, "the_crystal": {"coordination": 6.8, "bond_A": 2.125, "bader_charge_e": 2.65, "anions": ["4 O on 3 cations at 2.08 Å, -1.30 e", "4 O on 4 cations at 2.19 Å, -1.35 e"]}, "layers_of_cations_from_the_top": {"coordination": [6.6, 6.6], "bond_A": [2.126, 2.126], "bader_charge_e": [2.66, 2.66]}, "spacings_between_them_A": [2.819], "their_changes_from_the_crystal's_percent": [0.3], "each_face's_anions_and_any_foreign_ones_inside": {"top": ["4 O on 3 cations at 2.10 Å, -1.31 e", "2 O on 4 cations at 2.18 Å, -1.34 e", "2 OH on 1 cation at 2.11 Å, -0.69 e", "2 OH on 2 cations at 2.14 Å, -0.69 e", "2 OH2 on 1 cation at 2.37 Å, +0.01 e"], "bottom": ["4 O on 3 cations at 2.10 Å, -1.31 e", "2 O on 4 cations at 2.18 Å, -1.34 e", "2 OH on 1 cation at 2.11 Å, -0.69 e", "2 OH on 2 cations at 2.14 Å, -0.69 e", "2 OH2 on 1 cation at 2.37 Å, +0.01 e"]}, "cell_A": [[7.262, 0.0, 0.0], [-3.105, 6.691, 0.0], [0.0, 0.0, 21.9]], "fractional_positions": {"H": "0.0064 0.9144 0.6810; 0.0731 0.1434 0.6786; 0.8687 0.3862 0.6719; 0.3479 0.7083 0.6713; 0.1232 0.6862 0.6664; 0.6070 0.5755 0.6612; 0.5510 0.2714 0.6428; 0.5853 0.8200 0.6214; 0.0624 0.3062 0.3793; 0.0947 0.8532 0.3586; 0.0415 0.5502 0.3394; 0.5249 0.4390 0.3344; 0.3003 0.4175 0.3295; 0.7795 0.7406 0.3290; 0.5776 0.9749 0.3232; 0.6297 0.2011 0.3190", "O": "0.9570 0.0155 0.6739; 0.2650 0.7850 0.6653; 0.8363 0.4825 0.6502; 0.4966 0.6007 0.6440; 0.4234 0.2114 0.6205; 0.0797 0.3259 0.6018; 0.6193 0.9486 0.5981; 0.0311 0.8222 0.5804; 0.2683 0.6526 0.5410; 0.6639 0.5091 0.5356; 0.2247 0.1495 0.5231; 0.8337 0.2326 0.5149; 0.8135 0.8933 0.4859; 0.4228 0.9764 0.4778; 0.9835 0.6164 0.4653; 0.3791 0.4733 0.4598; 0.6161 0.3037 0.4203; 0.0280 0.1774 0.4027; 0.5676 0.7999 0.3990; 0.2231 0.9141 0.3805; 0.1518 0.5253 0.3567; 0.8130 0.6453 0.3509; 0.3830 0.3406 0.3355; 0.6880 0.1073 0.3268", "Hf": "0.3362 0.9500 0.5696; 0.9177 0.0404 0.5669; 0.3746 0.4368 0.5641; 0.9393 0.5069 0.5585; 0.7081 0.6190 0.4423; 0.2728 0.6891 0.4367; 0.7297 0.0858 0.4339; 0.3111 0.1757 0.4313"}}, "run_times": ["a crystal's r²SCAN+rVV10 relaxation in VASP, with steps from PET-MAD, 3 runs (12 to 24 atoms): 415 to 482 s each on 16 vCPUs (AMD EPYC).", "a search of the faces with the learned potential PET-MAD, 5 runs (24 to 48 atoms): 86 to 668 s each on 16 vCPUs (AMD EPYC, Intel Xeon).", "a film's r²SCAN+rVV10 relaxation in VASP, with steps from PET-MAD, 4 runs (24 to 48 atoms): 304 to 1,610 s each on 16 vCPUs (AMD EPYC, Intel Xeon).", "relaxations with the learned potential PET-MAD, 2 runs (48 atoms): 44 to 65 s each on 8 vCPUs (AMD EPYC).", "a film's single points in VASP, in r²SCAN+rVV10, r²SCAN, PBEsol and the LDA, with Bader's charges by critic2, 2 runs (24 to 48 atoms): 277 to 600 s each on 16 vCPUs (AMD EPYC, Intel Xeon).", "a film's one-shot HSE06 single point in VASP, after one in r²SCAN+rVV10, 2 runs (24 to 48 atoms): 258 to 433 s each on 16 vCPUs (AMD EPYC, Intel Xeon).", "a film's HSE06 single point in VASP, after one in r²SCAN+rVV10 (48 atoms): 3,705 s on 32 vCPUs (Intel Xeon).", "a crystal's single points in VASP, in r²SCAN+rVV10, r²SCAN, PBEsol and the LDA, with Bader's charges by critic2 (12 atoms): 330 s on 8 vCPUs (AMD EPYC).", "a crystal's one-shot HSE06 single point in VASP, after one in r²SCAN+rVV10, 2 runs (12 atoms): 135 to 345 s each on 8 vCPUs (AMD EPYC).", "a crystal's HSE06 single point in VASP, after one in r²SCAN+rVV10, 2 runs (12 atoms): 583 to 718 s each on 32 vCPUs (AMD EPYC, Intel Xeon).", "a crystal's single points in VASP, in r²SCAN+rVV10, r²SCAN, PBEsol and the LDA, with Bader's charges by critic2 (12 atoms): 176 s on 16 vCPUs (AMD EPYC).", "a film's HSE06 single point in VASP, after one in r²SCAN+rVV10 (24 atoms): 1,189 s on 16 vCPUs (Intel Xeon).", "a crystal's r²SCAN+rVV10 relaxation in VASP, with steps from PET-MAD, 6 runs (12 atoms): 264 to 519 s each on 8 vCPUs (AMD EPYC).", "a molecule's r²SCAN+rVV10 relaxation in VASP, and its single points in the other functionals (3 atoms): 457 s on 16 vCPUs (AMD EPYC)."]}